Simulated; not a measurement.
{"formula": "La2PN4", "space_group": "Pnma", "property": "band gap", "method": {"name": "HSE06, without phonons or spin–orbit coupling", "program": "dft", "known_error": "In our tests HSE06 and r²SCAN disagreed on which magnets are half-metals, as on Co₂MnSi and Co₂FeSi, and we have no test of one spin's gap against measurement."}, "notes": ["HSE06 exaggerates a metal's splitting of the spins, and can make a half-metal of one that really has no such gap, or no moments.", "The calculation keeps the crystal's symmetry, so it could miss a gap that needs orbitals or charges to order, or atoms to pair."], "caution": "The crystal's structure or ground state is in some doubt; see the notes after the results.", "values": {"band_gap_eV": 0.0, "gap_of_one_spin_eV": 3.65, "sizes_of_the_largest_moments_within_atomic_spheres_μB": {"N": 0.3}}, "structure": {"cell": {"a": 7.135, "b": 5.648, "c": 9.781}, "sites": [["La", "4c", -0.0016, 0.25, 0.1959], ["La", "4c", 0.3426, 0.25, 0.9195], ["P", "4c", 0.2742, 0.25, 0.5799], ["N", "4c", 0.0029, 0.25, 0.9259], ["N", "4c", 0.1759, 0.25, 0.4276], ["N", "8d", 0.2018, 0.0132, 0.6577]], "relaxed_in": "r²SCAN", "starting_structure": "a calculated one from the Alexandria database"}, "ground_state": {"method": "r²SCAN", "program": "dft", "energy_above_hull_meV_per_atom": 26, "band_gap_eV": 0.0, "magnetic_order": "ferromagnetic", "kind_of_order_is_decided_in_this_method": false}, "notes_on_the_results": {"notes": ["It is a half-metal in HSE06: the majority spin has a gap of 3.65 eV, with the Fermi level about 0.1 eV above the gap's lower edge.", "In r²SCAN it isn't a half-metal.", "The remaining notes are on the crystal's structure and ground state.", "The magnetic order is undecided, since the lowest states are too close to rank with confidence. DFT often gives a metal weak moments that the real one lacks, so this one's may not be real.", "The ground state's Fermi level lies about 0.7 eV below a gap of about 2.4 eV, with 4 holes between them for every 28 atoms."]}, "run_times": {"this_property": ["HSE06 single point with band energies (28 atoms, 54 k-points, bands at 15 k-points, spin-polarised): 32 min on 16 vCPUs (AMD EPYC)."]}}